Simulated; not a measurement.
{"formula": "BaCu5Ga2", "space_group": "Immm", "property": "plasma frequency and Fermi velocity", "method": {"name": "r²SCAN", "program": "The DFT code and BoltzTraP2 26.3.1", "known_error": "In our tests on 28 metals, its plasma frequencies missed the measured ones by 13% in the median and were mostly too high, most of all in the magnets Fe and FeSn, at 1.7 and 2.6 times the measured."}, "notes": ["BoltzTraP2 interpolated the bands from 1794 irreducible k-points. The sums over the Fermi surface are at 300 K, without spin–orbit coupling. The plasma frequency is Drude's, unscreened. All electrons are taken to have one mean free path λ, which isn't calculated. Correlations that make electrons heavier are left out."], "structure": {"cell": {"a": 4.094, "b": 6.742, "c": 9.961}, "sites": [["Ba", "2a", 0, 0, 0], ["Cu", "2d", 0.5, 0, 0.5], ["Cu", "8l", 0, 0.1758, 0.3646], ["Ga", "4j", 0.5, 0, 0.2596]], "relaxed_in": "r²SCAN", "starting_structure": "a calculated one from the Alexandria database"}, "values": {"plasma_frequency_eV": 5.04, "rms_fermi_velocity_1e5_m_per_s": 6.13, "resistivity_times_mean_free_path_1e-16_ohm_m2": 12.6, "lowest_plasma_frequency_eV": 3.93, "highest_plasma_frequency_eV": 6.06, "resistivity_times_mean_free_path_along_best_axis_1e-16_ohm_m2": 8.68, "resistivity_times_mean_free_path_along_worst_axis_1e-16_ohm_m2": 19.6}, "ground_state": {"method": "r²SCAN", "program": "dft", "energy_above_hull_meV_per_atom": 178, "magnetic_order": "none"}, "notes_on_the_results": {"notes": ["The plasma frequency is 6.06 eV along a, 4.91 along b and 3.93 along c, with a root mean square of 5.04. On their own k-mesh, these sums have 0.44 states per eV and atom at the Fermi level.", "The resistivity times λ is 8.68 × 10⁻¹⁶ Ω m² along a, 13.8 along b and 19.6 along c, with a harmonic mean of 12.6."]}, "run_times": {"this_property": ["r²SCAN single point with band energies (8 atoms, 320 k-points, bands at 98 k-points): 20 s on 4 vCPUs (Intel Xeon).", "r²SCAN single point with band energies, 7 runs (8 atoms, 320 k-points): from 10 s (bands at 250 k-points) to 35 s (bands at 897 k-points) on 16 vCPUs, summing to 2.6 min.", "BoltzTraP2, band interpolation and Boltzmann transport, 4 runs (8 atoms, 7 bands): from 7 s (98 irreducible k-points) to 20 s (1,794 irreducible k-points) on 4 vCPUs (AMD EPYC), summing to 44 s.", "Together these used 47 vCPU-minutes."]}}